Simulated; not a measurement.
{"material": "amorphous SiO₂/largely crystalline HfO₂ with an oxide layer of 75% Mg and 25% Ca", "family": "dipole layers between amorphous silica and largely crystalline hafnia", "design": {"dopant": "Mg", "codopant": "Ca", "share": 25}, "added_cations_1e14_per_cm2": {"Ca": 1.81, "Mg": 5.44}, "method": "Learned potentials made this structure. NEP89 quenched the two films, and PET-MAD relaxed them, and then, with every mass set to 25 u, melted the middle of the stack at 5000 K, held it at 3200 K for 4.5 ps, cooled it to 1400 K in 9 ps and then to 100 K, and relaxed it. r²SCAN at 500 eV (PAW, Γ point, dipole correction) then relaxed it for up to 12 steps, towards 0.12 eV/Å. Atoms tagged 0 stayed where the potentials put them, and those tagged 2 moved as one body. The undoped stacks' and crystalline oxides' values were calculated beforehand in the DFT code, with the same PAW files. A threshold shift is the vacuum step of a blank, which is the same stack with a layer of HfO₂, less this stack's.", "check_against_measurements": "This method missed its check: for six elements, differences between mean shifts were 0.32 V off, where 0.25 was allowed and predicting no change gives 0.44. That supports a large change's direction, and not its size. The other quantities are unchecked. No measured shift was compared for Ca.", "limits": "There is no silicon channel, gate metal or fixed charge, and the layer was put at the interface by hand. The potentials have no explicit long-range electrostatics. PET-MAD's energies favour large dipoles more than r²SCAN's do, so it probably exaggerates differences between layers. The slab's free faces can set its gap. The melt's height is fixed by an assumed volume for each oxide, which the added thickness mostly repeats.", "note": "This is one small glass. Its step scatters from glass to glass by 0.6 to 1.2 V, depending on the layer, so only the mean of many is a prediction. A state's shares are as the DFT code divides it among the atoms, and another division would give other shares.", "zero_of_the_shifts": "The blank only adds HfO₂ to HfO₂, which should shift nothing, yet its vacuum step lies 0.26 ± 0.05 V from that of the stack with no layer, for an unknown cause. So the zero of these shifts is unsure by about that much, and those from the blank were mostly more negative than the measured ones.", "threshold_shift_of_all_cells_V": {"mean": -0.391, "standard_error": 0.074, "cells": 128, "mean_from_the_stack_with_no_layer": -0.126}, "r2SCAN": {"vacuum_step_hafnia_less_silica_eV": -1.875, "slab_gap_eV": 3.378, "highest_filled_state_shares": {"Si": 0.03, "O": 0.95, "Hf": 0.0, "Mg": 0.01, "Ca": 0.01}, "lowest_empty_state_shares": {"Si": 0.0, "O": 0.43, "Hf": 0.57, "Mg": 0.0, "Ca": 0.0}, "threshold_shift_V": 0.034, "largest_force_left_eV_per_angstrom": 0.088, "dopants": {"Ca": {"effective_coordination_number": 4.41, "oxygen_bond_angstrom": 2.351, "share_of_its_oxygens_on_Si": 0.8, "share_of_its_oxygens_on_Hf": 0.5}, "Mg": {"effective_coordination_number": 4.33, "oxygen_bond_angstrom": 2.029, "share_of_its_oxygens_on_Si": 0.71, "share_of_its_oxygens_on_Hf": 0.43}}, "Si_O_Si_bridges": 40, "oxygens_on_one_Si": 16, "O_O_bonds": 0}, "structure_from_the_learned_potentials": {"cell_angstrom": [10.5, 10.5, 28.0], "elements": "Si O O O O Si Si O O O Si O Si O O Si Si O Si Si O O O O O O O Si O O Si O O O O O O O Si O Si Si O O Si O Si O O O O Si O O O O Si O O O Si O O Si O O Si O O Si Si Si O O O O Hf O O Hf Hf O O O O O Hf O O O O O Hf O O O Hf O O O O O O Hf O O Hf Hf Hf O O O O O Hf O O Hf Hf Hf O O Hf O O Hf O O O O Hf Hf O O Hf O Hf O Hf Hf O Hf Hf O Mg Ca Mg O Ca O O Mg O O Mg O Mg O O Mg", "tags": "1111101001001000110101010100110100111100100110101001001000011110010110111121112112111211121211222122111121221212211111122222212121221122221222221111111111111111", "positions_angstrom": [[9.672, 2.949, 12.172], [8.327, 9.194, 12.536], [2.638, 8.463, 10.41], [8.374, 0.315, 10.315], [0.26, 4.204, 12.233], [1.683, 9.349, 5.83], [9.137, 6.917, 9.477], [3.358, 4.165, 8.426], [4.925, 0.256, 5.588], [8.407, 8.23, 10.034], [9.61, 0.079, 6.014], [5.833, 0.377, 8.054], [2.384, 9.848, 13.924], [0.012, 7.313, 8.706], [5.95, 8.423, 5.258], [5.747, 9.278, 8.324], [8.016, 1.852, 9.896], [1.928, 0.741, 14.6], [7.364, 8.308, 6.102], [4.84, 1.815, 10.851], [2.105, 6.207, 7.673], [6.307, 7.516, 14.06], [8.967, 1.576, 5.836], [10.451, 1.767, 12.824], [4.511, 8.769, 7.379], [5.31, 8.689, 9.767], [7.072, 8.589, 7.686], [4.584, 9.181, 5.785], [6.514, 2.354, 10.398], [2.156, 10.103, 12.314], [1.116, 0.447, 8.135], [4.489, 3.133, 11.707], [8.209, 4.13, 6.526], [3.106, 8.949, 5.107], [0.001, 9.128, 11.285], [3.739, 1.819, 9.638], [5.08, 0.442, 11.572], [8.976, 0.848, 16.931], [8.014, 2.541, 6.758], [8.266, 6.064, 8.427], [8.847, 9.432, 11.053], [0.682, 6.831, 7.302], [0.907, 7.991, 6.223], [8.04, 1.15, 14.476], [8.516, 0.066, 15.574], [1.533, 2.036, 8.12], [7.506, 2.671, 14.318], [8.243, 2.182, 8.33], [1.53, 5.232, 10.124], [2.145, 10.183, 7.142], [6.48, 2.259, 6.351], [1.564, 9.564, 10.926], [10.131, 0.107, 7.572], [10.202, 5.732, 6.646], [8.273, 3.383, 12.996], [7.892, 6.78, 5.933], [8.597, 5.654, 6.877], [3.987, 2.076, 7.16], [8.492, 9.428, 5.695], [9.508, 5.921, 10.697], [5.069, 6.693, 13.365], [3.882, 6.378, 9.676], [9.084, 2.812, 10.662], [5.31, 1.259, 6.792], [0.48, 10.253, 5.136], [1.453, 8.464, 14.322], [3.064, 2.584, 8.358], [1.294, 0.044, 9.677], [4.644, 7.558, 12.003], [2.675, 5.5, 8.993], [4.122, 7.785, 10.472], [0.468, 5.564, 11.324], [3.767, 10.403, 19.234], [3.902, 9.482, 14.354], [1.927, 9.367, 21.079], [1.971, 1.381, 17.504], [5.411, 6.86, 18.698], [7.016, 7.929, 19.089], [8.925, 9.367, 21.078], [0.282, 8.137, 16.212], [2.03, 6.305, 18.552], [3.677, 9.041, 22.892], [3.767, 5.614, 19.32], [3.722, 7.634, 17.728], [0.312, 0.309, 19.246], [1.922, 1.394, 20.878], [3.538, 2.94, 16.657], [1.803, 9.468, 16.594], [2.001, 4.151, 17.806], [5.426, 4.115, 21.078], [4.956, 4.254, 16.83], [8.927, 4.119, 21.081], [6.884, 4.35, 17.248], [0.167, 5.573, 19.183], [3.676, 1.348, 22.832], [0.175, 6.6, 22.843], [3.678, 10.48, 21.361], [9.456, 7.235, 14.77], [7.176, 6.599, 22.837], [1.927, 4.119, 21.076], [3.764, 2.65, 18.932], [7.117, 0.274, 19.249], [0.983, 8.053, 18.496], [5.312, 1.302, 18.711], [0.179, 3.789, 22.891], [9.027, 8.001, 17.229], [5.426, 7.894, 22.468], [0.175, 10.482, 21.362], [0.041, 4.304, 17.077], [7.175, 3.789, 22.893], [1.107, 6.213, 16.501], [0.175, 9.042, 22.891], [8.924, 1.395, 20.881], [10.231, 2.917, 18.572], [7.644, 7.535, 15.579], [7.712, 3.553, 15.632], [6.45, 6.487, 16.873], [8.687, 1.469, 18.772], [8.614, 6.76, 18.778], [8.925, 7.895, 22.469], [8.927, 6.646, 20.884], [3.677, 6.599, 22.84], [5.425, 2.643, 22.467], [5.424, 1.394, 20.881], [0.176, 1.349, 22.834], [1.733, 2.486, 19.094], [7.174, 9.04, 22.892], [0.886, 6.678, 12.377], [5.424, 6.642, 20.884], [3.859, 6.627, 14.455], [8.926, 2.644, 22.467], [1.925, 7.896, 22.472], [7.074, 2.662, 18.396], [7.028, 5.362, 19.18], [0.176, 5.234, 21.369], [5.427, 9.365, 21.076], [3.677, 5.232, 21.366], [7.177, 1.348, 22.838], [1.955, 9.815, 18.499], [7.177, 5.231, 21.366], [1.925, 6.646, 20.887], [1.926, 2.644, 22.464], [7.177, 10.482, 21.365], [3.676, 3.79, 22.892], [4.433, 3.655, 13.574], [1.814, 5.856, 14.243], [10.188, 8.223, 13.167], [4.818, 1.436, 16.821], [5.991, 9.874, 13.259], [9.941, 9.88, 15.241], [5.537, 5.213, 12.958], [0.651, 0.886, 16.059], [0.322, 3.002, 15.662], [7.302, 9.497, 15.626], [1.347, 2.455, 13.977], [8.796, 5.308, 17.261], [6.417, 3.729, 11.99], [6.018, 2.6, 13.782], [2.914, 3.529, 14.742], [3.612, 8.156, 15.764]]}, "structure_after_r2SCAN": {"cell_angstrom": [10.5, 10.5, 28.0], "elements": "Si O O O O Si Si O O O Si O Si O O Si Si O Si Si O O O O O O O Si O O Si O O O O O O O Si O Si Si O O Si O Si O O O O Si O O O O Si O O O Si O O Si O O Si O O Si Si Si O O O O Hf O O Hf Hf O O O O O Hf O O O O O Hf O O O Hf O O O O O O Hf O O Hf Hf Hf O O O O O Hf O O Hf Hf Hf O O Hf O O Hf O O O O Hf Hf O O Hf O Hf O Hf Hf O Hf Hf O Mg Ca Mg O Ca O O Mg O O Mg O Mg O O Mg", "tags": "1111101001001000110101010100110100111100100110101001001000011110010110111121112112111211121211222122111121221212211111122222212121221122221222221111111111111111", "positions_angstrom": [[9.649, 3.002, 12.137], [8.341, 9.237, 12.52], [2.614, 8.479, 10.358], [8.375, 0.34, 10.302], [0.269, 4.23, 12.21], [1.683, 9.349, 5.83], [9.132, 6.932, 9.47], [3.358, 4.165, 8.426], [4.925, 0.256, 5.588], [8.402, 8.248, 10.024], [9.61, 0.079, 6.014], [5.833, 0.377, 8.054], [2.39, 9.976, 13.861], [0.012, 7.313, 8.706], [5.95, 8.423, 5.258], [5.747, 9.278, 8.324], [8.014, 1.872, 9.886], [1.936, 0.895, 14.492], [7.364, 8.308, 6.102], [4.856, 1.868, 10.824], [2.105, 6.207, 7.673], [6.313, 7.621, 13.963], [8.967, 1.576, 5.836], [10.397, 1.803, 12.794], [4.511, 8.769, 7.379], [5.304, 8.702, 9.766], [7.072, 8.589, 7.686], [4.584, 9.181, 5.785], [6.516, 2.382, 10.372], [2.164, 10.167, 12.248], [1.116, 0.447, 8.135], [4.499, 3.221, 11.621], [8.209, 4.13, 6.526], [3.106, 8.949, 5.107], [0.001, 9.141, 11.246], [3.739, 1.819, 9.632], [5.092, 0.513, 11.574], [8.913, 0.995, 16.8], [8.014, 2.541, 6.758], [8.266, 6.064, 8.427], [8.845, 9.457, 11.032], [0.682, 6.831, 7.302], [0.907, 7.991, 6.223], [7.996, 1.246, 14.354], [8.488, 0.176, 15.456], [1.533, 2.036, 8.12], [7.483, 2.778, 14.244], [8.243, 2.182, 8.33], [1.528, 5.236, 10.118], [2.145, 10.183, 7.142], [6.48, 2.259, 6.351], [1.56, 9.583, 10.892], [10.131, 0.107, 7.572], [10.202, 5.732, 6.646], [8.264, 3.493, 12.942], [7.892, 6.78, 5.933], [8.597, 5.654, 6.877], [3.987, 2.076, 7.16], [8.492, 9.428, 5.695], [9.509, 5.949, 10.7], [5.065, 6.79, 13.316], [3.877, 6.389, 9.669], [9.075, 2.856, 10.629], [5.31, 1.259, 6.792], [0.48, 10.253, 5.136], [1.462, 8.59, 14.262], [3.064, 2.584, 8.358], [1.283, 0.078, 9.673], [4.582, 7.62, 11.974], [2.675, 5.5, 8.993], [4.098, 7.811, 10.438], [0.474, 5.594, 11.308], [3.706, 10.581, 19.108], [3.906, 9.624, 14.302], [1.848, 9.546, 20.944], [1.903, 1.554, 17.394], [5.347, 7.011, 18.567], [6.946, 8.077, 18.974], [8.847, 9.546, 20.942], [0.264, 8.282, 16.126], [1.96, 6.461, 18.429], [3.599, 9.22, 22.756], [3.699, 5.77, 19.189], [3.652, 7.806, 17.627], [0.216, 0.465, 19.115], [1.844, 1.573, 20.742], [3.48, 3.106, 16.541], [1.753, 9.658, 16.49], [1.926, 4.313, 17.684], [5.348, 4.294, 20.942], [4.912, 4.411, 16.699], [8.848, 4.298, 20.946], [6.835, 4.498, 17.127], [0.087, 5.742, 19.054], [3.597, 1.527, 22.697], [0.096, 6.779, 22.707], [3.599, 10.659, 21.226], [9.471, 7.326, 14.693], [7.098, 6.778, 22.702], [1.849, 4.298, 20.941], [3.702, 2.824, 18.794], [7.049, 0.444, 19.121], [0.931, 8.219, 18.354], [5.251, 1.484, 18.578], [0.1, 3.968, 22.756], [8.989, 8.167, 17.118], [5.347, 8.073, 22.332], [0.097, 10.661, 21.227], [-0.04, 4.466, 16.934], [7.096, 3.968, 22.758], [1.069, 6.348, 16.402], [0.097, 9.221, 22.756], [8.845, 1.574, 20.746], [10.154, 3.087, 18.424], [7.65, 7.637, 15.475], [7.721, 3.639, 15.572], [6.398, 6.641, 16.752], [8.63, 1.618, 18.635], [8.546, 6.931, 18.65], [8.847, 8.074, 22.333], [8.849, 6.825, 20.748], [3.599, 6.778, 22.704], [5.347, 2.822, 22.332], [5.345, 1.573, 20.746], [0.097, 1.528, 22.699], [1.661, 2.672, 18.962], [7.096, 9.219, 22.757], [0.908, 6.717, 12.345], [5.345, 6.821, 20.749], [3.871, 6.737, 14.419], [8.848, 2.822, 22.332], [1.847, 8.075, 22.336], [7.009, 2.825, 18.284], [6.969, 5.515, 19.044], [0.098, 5.413, 21.233], [5.349, 9.544, 20.94], [3.598, 5.411, 21.231], [7.098, 1.527, 22.703], [1.895, 9.994, 18.382], [7.098, 5.41, 21.23], [1.846, 6.825, 20.751], [1.848, 2.823, 22.328], [7.099, 10.661, 21.229], [3.597, 3.969, 22.756], [4.413, 3.761, 13.47], [1.842, 5.938, 14.209], [10.206, 8.278, 13.106], [4.753, 1.599, 16.69], [6.004, 9.976, 13.248], [9.92, 10.007, 15.14], [5.531, 5.314, 12.899], [0.62, 1.04, 15.919], [0.312, 3.171, 15.532], [7.285, 9.596, 15.514], [1.33, 2.596, 13.84], [8.725, 5.501, 17.105], [6.414, 3.842, 11.908], [5.992, 2.728, 13.731], [2.877, 3.697, 14.622], [3.613, 8.285, 15.675]]}, "run_times": ["melt and quench of 2 cells with the learned potential PET-MAD, 64 runs (160 atoms): 2,763 to 6,867 s each on 4 vCPUs (AMD EPYC).", "r²SCAN relaxation, 128 runs (160 atoms): 96 to 1,149 s each on 16 vCPUs (AMD EPYC, Intel Xeon).", "HSE06 single point, 4 runs (160 atoms): 396 to 776 s each on 16 vCPUs (AMD EPYC, Intel Xeon)."]}